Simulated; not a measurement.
{"formula": "Li2S", "space_group": "Pnma", "property": "Bader charges", "method": {"name": "r²SCAN, with Bader's analysis of the density", "program": "our DFT code", "known_error": "In our tests on over 100 crystals, our DFT code's and VASP's mean charges of an element differed by 0.01 e in the median, and by about 0.3 e at most, in perchlorates, where our DFT code's match a calculation with all the electrons."}, "notes": ["A Bader charge is not an oxidation state: in a salt it's usually smaller, and in an alloy it also counts how the atoms share the space.", "Our own script averages the atoms' charges, and gives any maximum of the density on a bond between two like atoms of a non-metal or metalloid to those atoms.", "The remaining notes are on the crystal's structure and ground state.", "A real form can lie above another if it is made at high pressure or temperature. DFT can also misrank two forms, as r²SCAN puts rutile above anatase, and hcp Co above bcc.", "The gap in r²SCAN is typically 20 to 30% too narrow, by our tests."], "values": {"mean_charges_e": {"Li": 0.88, "S": -1.76}, "mean_basin_volumes_Å3": {"Li": 3.6, "S": 36.1}}, "structure": {"cell": {"a": 6.292, "b": 3.802, "c": 7.223}, "sites": [["Li", "4c", 0.0205, 0.25, 0.1647], ["Li", "4c", 0.1409, 0.25, 0.5724], ["S", "4c", 0.255, 0.25, 0.8907]], "relaxed_in": "r²SCAN", "starting_structure": "a calculated one from the Materials Project"}, "ground_state": {"method": "r²SCAN", "program": "our DFT code", "energy_above_hull_meV_per_atom": 60, "magnetic_order": "none"}, "notes_on_the_results": {"notes": ["The remaining notes are on the crystal's structure and ground state.", "The crystal lies 60 meV per atom above another structure of this formula, a measured one (COD 1539542) in space group Fm-3m."]}, "run_times": {"this_property": ["Our DFT code, r²SCAN single point with Bader charges (12 atoms, 224 k-points): 8 s on 4 vCPUs (AMD EPYC)."]}}